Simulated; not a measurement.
{"material": "amorphous Y₀.₆Ti₀.₄O₁.₇ on GaN", "family": "amorphous insulators on GaN and silicon carbide", "design": {"channel": "GaN", "host": "Y", "guest": "Ti", "share": 0.4, "nitrogen": 0}, "what": "one cell of amorphous Y₀.₆Ti₀.₄O₁.₇", "formula": "Ti15Y22O63", "method": "Quenched from the melt with the learned potential PET-MAD, which also gave the vibrations, and relaxed with its cell in r²SCAN (our DFT code). The gap with vibrations is from one snapshot, so its difference from the gap at rest is noisy. A gap is at Γ. It passes over one filled level for every 20 anions, and up to as many empty ones that are spread over fewer than ten atoms. The optical permittivity is from r²SCAN in VASP.", "check_against_measurements": {"summary": "Barriers for holes were compared with 18 photoemission values from three groups, mostly of simple oxides on GaN. A change of insulator within one group's values was 0.63 eV off, against 1.03 eV for predicting no change, but among the metal oxides alone it was hardly better than predicting no change. Barriers for electrons failed the same check (1.6 eV off, no better than no change), and oxynitrides, the interface's own dipole and the other properties are unchecked.", "properties": {"barrier for holes": {"bar": "missed, with an error in a change of 0.63 eV, where 0.5 was allowed and predicting no change gives 1.03", "least_change_taken_as_resolved": "0.65 eV"}}, "failed": {"barrier for electrons": "an error in a change of 1.63 eV, against a bar of 0.50 and 1.60 for predicting no change"}}, "known_limit": "Against 12 measured cases on GaN and SiC, ten of this method's conduction edges were within about 0.8 eV, as often high as low. MgO's was about 3 eV too low, and that of an oxide of Al and Ti 1.5 eV too high. So a change in the barrier for electrons between insulators was no better than predicting none.", "caveats": ["By our own rule, a cell is partly crystallised if its cations' strongest Bragg peak is over half a perfect crystal's. Glassy ones have 0.15 to 0.4 of it, and some lie between.", "The hybrid's gaps of these glasses can miss those of real films by about 2 eV either way. Silica's is 9.9 eV against a measured 8.9 (Afanas'ev and Stesmans, 2000), and MgO's barriers on GaN are 2.3 eV for holes and 0.1 for electrons, against a measured 1.2 and 2.8 (Supardan and colleagues, 2019)."], "quench_ps": 14.1, "partly_crystallised": false, "density_g_cm3": 4.439, "optical_permittivity_zz": 4.119, "gap_ev": {"r2scan": 3.577, "hse06": 4.79, "dielectric_dependent_pbe0": 5.487, "dielectric_dependent_pbe0_with_vibrations": 5.309}, "cations": {"Ti": {"anions_around": 5.333, "median_bond_angstrom": 1.907}, "Y": {"anions_around": 6.682, "median_bond_angstrom": 2.321}}, "largest_force_left_ev_angstrom": 0.059, "structure_from_learned_potential": {"lattice_angstrom": [[11.146, 0.0, 0.0], [0.0, 11.146, 0.0], [0.0, 0.0, 11.146]], "sites_fractional": [["Ti", 0.1459, 0.4132, 0.4119], ["O", 0.1059, 0.7771, 0.6272], ["O", 0.9485, 0.5507, 0.0607], ["Y", 0.1951, 0.6082, 0.657], ["Ti", 0.6861, 0.2919, 0.2796], ["Y", 0.3492, 0.152, 0.3476], ["Y", 0.7742, 0.2885, 0.788], ["Y", 0.2207, 0.4004, 0.9177], ["O", 0.5401, 0.8395, 0.0517], ["O", 0.8997, 0.4318, 0.5141], ["O", 0.7936, 0.947, 0.0587], ["Y", 0.898, 0.8357, 0.2283], ["O", 0.3442, 0.424, 0.7514], ["O", 0.0424, 0.2791, 0.4045], ["O", 0.7906, 0.4758, 0.8932], ["Y", 0.426, 0.6674, 0.0849], ["Y", 0.395, 0.3794, 0.1764], ["O", 0.8251, 0.6376, 0.4226], ["Ti", 0.6839, 0.7287, 0.3598], ["Y", 0.1678, 0.7598, 0.9536], ["O", 0.0488, 0.814, 0.3427], ["O", 0.9801, 0.0597, 0.467], ["O", 0.3816, 0.5569, 0.2494], ["O", 0.2139, 0.5655, 0.46], ["Y", 0.7664, 0.5669, 0.6135], ["Ti", 0.015, 0.4107, 0.1245], ["O", 0.8653, 0.8636, 0.601], ["O", 0.3832, 0.6792, 0.6312], ["Y", 0.0088, 0.244, 0.6025], ["Ti", 0.9263, 0.912, 0.9535], ["Ti", 0.5266, 0.7489, 0.6487], ["O", 0.6102, 0.6655, 0.514], ["Y", 0.422, 0.6045, 0.4286], ["O", 0.5247, 0.269, 0.3264], ["Ti", 0.9528, 0.7968, 0.7112], ["Ti", 0.8713, 0.1247, 0.0934], ["O", 0.9201, 0.6331, 0.7291], ["Ti", 0.9531, 0.4955, 0.8638], ["O", 0.6057, 0.3606, 0.1194], ["O", 0.1956, 0.1973, 0.8917], ["Ti", 0.0131, 0.1343, 0.3245], ["O", 0.9953, 0.811, 0.0562], ["O", 0.7454, 0.6866, 0.2092], ["O", 0.2796, 0.3434, 0.366], ["O", 0.32, 0.0118, 0.7731], ["Y", 0.41, 0.939, 0.9335], ["Y", 0.5297, 0.4806, 0.8417], ["O", 0.1265, 0.5719, 0.8481], ["O", 0.3352, 0.1953, 0.156], ["O", 0.621, 0.6501, 0.7467], ["O", 0.1593, 0.0764, 0.2935], ["O", 0.7099, 0.1551, 0.1699], ["Y", 0.7485, 0.5215, 0.0863], ["O", 0.5224, 0.7539, 0.3117], ["O", 0.3558, 0.7495, 0.913], ["Y", 0.1711, 0.1326, 0.0831], ["Ti", 0.6217, 0.221, 0.0181], ["O", 0.3972, 0.2142, 0.5664], ["O", 0.9505, 0.3832, 0.7468], ["O", 0.7331, 0.8838, 0.35], ["O", 0.9089, 0.0337, 0.2357], ["O", 0.1657, 0.384, 0.586], ["O", 0.3215, 0.9961, 0.4797], ["O", 0.9849, 0.0687, 0.9829], ["O", 0.5381, 0.0819, 0.0175], ["O", 0.8402, 0.3934, 0.2146], ["Y", 0.1645, 0.6686, 0.2882], ["O", 0.7819, 0.2009, 0.9669], ["Ti", 0.4223, 0.8806, 0.3936], ["Ti", 0.1686, 0.0513, 0.8159], ["O", 0.6665, 0.408, 0.6711], ["Ti", 0.3339, 0.358, 0.6007], ["O", 0.3901, 0.4712, 0.9953], ["Y", 0.7824, 0.0372, 0.5281], ["O", 0.8332, 0.8282, 0.8443], ["O", 0.1794, 0.3986, 0.122], ["O", 0.5847, 0.2952, 0.877], ["Y", 0.6187, 0.9706, 0.1717], ["O", 0.0519, 0.8952, 0.828], ["O", 0.5205, 0.8773, 0.5292], ["Y", 0.5982, 0.2964, 0.5229], ["O", 0.2359, 0.7119, 0.1212], ["O", 0.4505, 0.4416, 0.5318], ["O", 0.5982, 0.606, 0.9873], ["O", 0.6935, 0.4356, 0.3817], ["O", 0.2959, 0.7786, 0.3949], ["O", 0.0218, 0.3695, 0.9608], ["O", 0.7478, 0.2019, 0.4017], ["Ti", 0.8626, 0.4833, 0.3712], ["O", 0.0378, 0.5002, 0.3016], ["O", 0.8488, 0.163, 0.6623], ["Y", 0.1311, 0.9197, 0.4889], ["O", 0.9943, 0.2261, 0.1607], ["O", 0.6195, 0.1182, 0.6032], ["O", 0.1164, 0.087, 0.6684], ["Y", 0.4532, 0.0322, 0.6348], ["O", 0.4587, 0.9957, 0.284], ["O", 0.2219, 0.9676, 0.9845], ["Y", 0.6539, 0.775, 0.9009], ["O", 0.5367, 0.8756, 0.7681]]}, "structure_after_r2scan": {"lattice_angstrom": [[11.076, -0.264, 0.028], [-0.264, 11.028, -0.242], [0.028, -0.242, 11.287]], "sites_fractional": [["Ti", 0.1377, 0.4091, 0.4172], ["O", 0.0762, 0.7785, 0.6074], ["O", 0.9504, 0.5346, 0.0634], ["Y", 0.0864, 0.5787, 0.6377], ["Ti", 0.6918, 0.2898, 0.2873], ["Y", 0.3514, 0.1563, 0.3518], ["Y", 0.7585, 0.2639, 0.7748], ["Y", 0.2258, 0.3994, 0.9124], ["O", 0.5351, 0.8407, 0.056], ["O", 0.9593, 0.4887, 0.5115], ["O", 0.7909, 0.9498, 0.0502], ["Y", 0.9054, 0.8284, 0.2245], ["O", 0.3618, 0.4032, 0.7617], ["O", 0.0214, 0.2741, 0.4196], ["O", 0.7848, 0.4565, 0.8991], ["Y", 0.4219, 0.6646, 0.0778], ["Y", 0.3963, 0.381, 0.1765], ["O", 0.8326, 0.6477, 0.3945], ["Ti", 0.6841, 0.7379, 0.3523], ["Y", 0.1641, 0.7498, 0.9442], ["O", 0.058, 0.8046, 0.3289], ["O", 0.9749, 0.0415, 0.4652], ["O", 0.3747, 0.5644, 0.2512], ["O", 0.2054, 0.5656, 0.4643], ["Y", 0.7527, 0.574, 0.602], ["Ti", 0.0197, 0.399, 0.1266], ["O", 0.8197, 0.8483, 0.6018], ["O", 0.4023, 0.7335, 0.6067], ["Y", 0.0189, 0.2183, 0.6132], ["Ti", 0.9304, 0.909, 0.9488], ["Ti", 0.5492, 0.7758, 0.6418], ["O", 0.6169, 0.6745, 0.5018], ["Y", 0.4128, 0.615, 0.4371], ["O", 0.5276, 0.2909, 0.3302], ["Ti", 0.9341, 0.8065, 0.6987], ["Ti", 0.8678, 0.1198, 0.0861], ["O", 0.9102, 0.6409, 0.7135], ["Ti", 0.951, 0.4676, 0.8783], ["O", 0.6066, 0.3628, 0.1225], ["O", 0.2003, 0.1956, 0.8963], ["Ti", 0.0084, 0.1246, 0.3326], ["O", 0.9899, 0.8046, 0.0466], ["O", 0.7357, 0.6951, 0.1983], ["O", 0.2691, 0.3427, 0.3627], ["O", 0.3262, 0.0114, 0.7806], ["Y", 0.4099, 0.9418, 0.9387], ["Y", 0.546, 0.4749, 0.8407], ["O", 0.1103, 0.5585, 0.8432], ["O", 0.3409, 0.1901, 0.1629], ["O", 0.6183, 0.659, 0.7387], ["O", 0.1596, 0.0806, 0.3032], ["O", 0.7162, 0.1613, 0.1729], ["Y", 0.7459, 0.521, 0.0853], ["O", 0.5234, 0.7642, 0.3174], ["O", 0.3553, 0.7493, 0.9139], ["Y", 0.1706, 0.1405, 0.0875], ["Ti", 0.6239, 0.2219, 0.0196], ["O", 0.3995, 0.2227, 0.5617], ["O", 0.9463, 0.3729, 0.7391], ["O", 0.7427, 0.8928, 0.3435], ["O", 0.9157, 0.0282, 0.2248], ["O", 0.1672, 0.3782, 0.5926], ["O", 0.3325, 0.0008, 0.4889], ["O", 0.9884, 0.0702, 0.9814], ["O", 0.5401, 0.0798, 0.0297], ["O", 0.8275, 0.4009, 0.2265], ["Y", 0.1765, 0.6597, 0.2807], ["O", 0.7815, 0.195, 0.9632], ["Ti", 0.4347, 0.8921, 0.4049], ["Ti", 0.1734, 0.0447, 0.8205], ["O", 0.6687, 0.4125, 0.6789], ["Ti", 0.3354, 0.3663, 0.6082], ["O", 0.3942, 0.4692, 0.9986], ["Y", 0.7616, 0.027, 0.5301], ["O", 0.8287, 0.8316, 0.8402], ["O", 0.1836, 0.3776, 0.1106], ["O", 0.5795, 0.2828, 0.8806], ["Y", 0.6231, 0.9696, 0.177], ["O", 0.0514, 0.891, 0.823], ["O", 0.5571, 0.9163, 0.5288], ["Y", 0.5937, 0.3056, 0.5263], ["O", 0.2246, 0.6871, 0.1046], ["O", 0.4504, 0.4581, 0.5404], ["O", 0.6041, 0.6093, 0.9832], ["O", 0.7273, 0.4298, 0.4282], ["O", 0.2984, 0.7878, 0.3885], ["O", 0.0187, 0.3491, 0.9584], ["O", 0.728, 0.1892, 0.4051], ["Ti", 0.8769, 0.4939, 0.3729], ["O", 0.0489, 0.4846, 0.2892], ["O", 0.8581, 0.1327, 0.6697], ["Y", 0.1407, 0.9111, 0.4784], ["O", 0.989, 0.2291, 0.1663], ["O", 0.6275, 0.1511, 0.6356], ["O", 0.128, 0.074, 0.6695], ["Y", 0.4573, 0.0493, 0.6469], ["O", 0.4696, 0.004, 0.2968], ["O", 0.2185, 0.9683, 0.9842], ["Y", 0.6495, 0.7834, 0.9022], ["O", 0.5464, 0.8939, 0.7731]]}, "run_times": ["r²SCAN and HSE06 on the channel's crystal in our DFT code (4 atoms): 11 s on 16 vCPUs (Intel Xeon).", "melt, quench and vibrations of the glass with PET-MAD, 6 runs (100 atoms): 2,021 to 2,573 s each on 4 vCPUs (AMD EPYC).", "r²SCAN relaxation of the glass in our DFT code, 6 runs (100 atoms): 117 to 569 s each on 16 vCPUs (AMD EPYC, Intel Xeon).", "levels of the glass in our DFT code, once with HSE06 and twice with dielectric-dependent PBE0, 6 runs (100 atoms): 233 to 410 s each on 16 vCPUs (AMD EPYC, Intel Xeon).", "melt and quench of the insulator on the channel with PET-MAD, 10 runs (285 atoms): 504 to 1,901 s each on 16 vCPUs (AMD EPYC, Intel Xeon).", "r²SCAN relaxation of the stack in our DFT code, 10 runs (375 atoms): 374 to 1,716 s each on 16 vCPUs (Intel Xeon)."]}